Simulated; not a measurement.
{"formula": "Cs2SnI6", "space_group": "Fm-3m", "property": "the gap and the moments in a hybrid functional", "method": {"name": "a hybrid functional, starting from the crystal as relaxed in r²SCAN+rVV10", "program": "dft", "settings": {"hybrid": "B3LYP"}, "run_in": "B3LYP", "as_run": ["The DFT code calculated the crystal as relaxed in r²SCAN+rVV10, with no atom moved, in B3LYP, which has 20% exact exchange at every range, with parameters fitted to molecules."], "in_general": "Bands and any moments are made self-consistent in the hybrid from the ground state's magnetic order, with atoms held and without spin–orbit coupling. The less a crystal screens, the more exact exchange it needs. In our tests against 125 nonmagnetic solids' measured gaps, HSE06 was mostly nearer where PBE0 gave under 5 eV, which averaged 0.5 too wide. PBE0 was nearer above. Beyond 6.5 eV both fell short. The DFT code gives the levels and the moments, and our own scripts find the band edges among them.", "caveats": ["Spin–orbit coupling, which is left out, may narrow this gap. In our tests on 207 iodides, pooled over methods from PBE and r²SCAN to hybrids and G₀W₀, it took 0.2 eV off the gap in the median, and up to 0.5."]}, "notes": ["The DFT code calculated the crystal as relaxed in r²SCAN+rVV10, with no atom moved, in B3LYP, which has 20% exact exchange at every range, with parameters fitted to molecules."], "values": {"band_gap_by_B3LYP_in_eV": 1.08}, "structure": {"cell": {"a": 11.613}, "sites": [["Cs", "8c", 0.25, 0.25, 0.25], ["Sn", "4a", 0, 0, 0], ["I", "24e", 0.2474, 0, 0]], "relaxed_in": "r²SCAN+rVV10", "starting_structure": "a measured one from the Crystallography Open Database"}, "notes_on_the_results": {"notes": ["Band gap (B3LYP): 1.08 eV, direct, at Γ. Spin–orbit coupling, which is left out, may narrow this gap. In our tests on 207 iodides, pooled over methods from PBE and r²SCAN to hybrids and G₀W₀, it took 0.2 eV off the gap in the median, and up to 0.5. r²SCAN+rVV10's own gap is 0.26 eV, and direct."]}, "run_times": {"this_calculation": ["B3LYP single point (9 atoms, 4×4×4 k-mesh): 26 s on 16 vCPUs (AMD EPYC).", "B3LYP single point with band energies (9 atoms, 4×4×4 k-mesh, bands at 2 k-points): 45 s on 16 vCPUs (Intel Xeon).", "Together these used 19 vCPU-minutes."]}}